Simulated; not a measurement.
{"material": "amorphous La₀.₉Ti₀.₁O₁.₅₅ on GaP", "family": "amorphous insulators on silicon, germanium and other cubic channels", "design": {"channel": "GaP", "host": "La", "guest": "Ti", "share": 0.1, "nitrogen": 0}, "what": "one cell of amorphous La₀.₉Ti₀.₁O₁.₅₅", "formula": "La32Ti4O56", "method": "Quenched from the melt with the learned potential PET-MAD, which also gave the vibrations, and relaxed with its cell in r²SCAN (our DFT code). The gap with vibrations is from one snapshot, so its difference from the gap at rest is noisy. A gap is at Γ. It passes over one filled level for every 20 anions, and up to as many empty ones that are spread over fewer than ten atoms. The optical permittivity is from r²SCAN in VASP.", "check_against_measurements": {"summary": "This method failed its check, against internal photoemission from one group on 12 channels and photoemission from seven groups on silicon. Between channels, a change in the insulator's conduction edge over the channel's valence edge was 0.68 eV off (root mean square), where 0.5 was allowed and predicting no change gives 0.70. A change of insulator was 0.69 eV off for electrons, against 0.64, and 0.87 for holes, against 0.92. Without silica, both were about twice as far off as predicting no change. Against internal photoemission, the conduction edges of insulators other than silica lay 0.5 eV too low on silicon, on average, and 0.5 eV too high on germanium. Barriers for holes were 0.7 eV too high on average, and Al₂O₃'s and HfO₂'s on silicon 0.9 to 2.3 eV too high. Nine of the alloy channels weren't compared, SiGe among them. The channel's gap, which the barrier for electrons subtracts, is unchecked, as are the density, the permittivity and the bonds.", "properties": {}}, "caveats": ["By our own rule, a cell is partly crystallised if its cations' strongest Bragg peak is over half a perfect crystal's. Glassy ones have 0.15 to 0.4 of it, and some lie between.", "The hybrid's gaps of these glasses can miss those of real films by about 2 eV either way. Silica's is 9.9 eV against a measured 8.9 (Afanas'ev and Stesmans, 2000)."], "quench_ps": 13.8, "partly_crystallised": false, "density_g_cm3": 5.855, "optical_permittivity_zz": 4.187, "gap_ev": {"r2scan": 3.55, "hse06": 4.595, "dielectric_dependent_pbe0": 5.246, "dielectric_dependent_pbe0_with_vibrations": 5.286}, "cations": {"La": {"anions_around": 6.531, "median_bond_angstrom": 2.46}, "Ti": {"anions_around": 4.5, "median_bond_angstrom": 1.849}}, "largest_force_left_ev_angstrom": 0.052, "structure_from_learned_potential": {"lattice_angstrom": [[11.648, 0.0, 0.0], [0.0, 11.648, 0.0], [0.0, 0.0, 11.648]], "sites_fractional": [["La", 0.3237, 0.8312, 0.4005], ["Ti", 0.8588, 0.555, 0.8089], ["La", 0.3603, 0.3815, 0.7772], ["La", 0.0735, 0.9443, 0.1484], ["O", 0.4745, 0.2973, 0.6059], ["La", 0.1298, 0.6307, 0.2719], ["La", 0.8525, 0.5151, 0.391], ["La", 0.629, 0.445, 0.6187], ["O", 0.1886, 0.9471, 0.9736], ["La", 0.3798, 0.4807, 0.4246], ["O", 0.355, 0.1763, 0.8334], ["O", 0.6779, 0.8466, 0.9145], ["La", 0.3425, 0.6701, 0.6996], ["Ti", 0.2165, 0.8816, 0.8315], ["O", 0.3467, 0.643, 0.3161], ["O", 0.4971, 0.5311, 0.7384], ["O", 0.4772, 0.6683, 0.0707], ["La", 0.6318, 0.3351, 0.2631], ["O", 0.8494, 0.2482, 0.1818], ["O", 0.5718, 0.5622, 0.4698], ["La", 0.5768, 0.6517, 0.8857], ["O", 0.7538, 0.0292, 0.7338], ["La", 0.0884, 0.0805, 0.4801], ["O", 0.7241, 0.7702, 0.1821], ["O", 0.6146, 0.1824, 0.3977], ["Ti", 0.8436, 0.9655, 0.605], ["Ti", 0.8916, 0.1471, 0.0688], ["O", 0.8806, 0.4094, 0.8588], ["La", 0.113, 0.5402, 0.8946], ["La", 0.5558, 0.9937, 0.3816], ["O", 0.0335, 0.5894, 0.4556], ["La", 0.5664, 0.6642, 0.2701], ["O", 0.2778, 0.2946, 0.1162], ["La", 0.3393, 0.1309, 0.6184], ["O", 0.159, 0.353, 0.8463], ["O", 0.0458, 0.1636, 0.0607], ["La", 0.6575, 0.9461, 0.099], ["La", 0.8401, 0.1733, 0.3676], ["O", 0.1416, 0.7509, 0.7853], ["La", 0.6619, 0.7416, 0.5702], ["O", 0.5303, 0.7706, 0.7183], ["O", 0.8732, 0.9872, 0.067], ["O", 0.9189, 0.6657, 0.9105], ["O", 0.9738, 0.913, 0.5175], ["O", 0.6007, 0.2235, 0.1014], ["O", 0.2221, 0.8368, 0.2217], ["O", 0.3602, 0.8271, 0.8562], ["O", 0.7293, 0.9442, 0.5046], ["O", 0.9889, 0.0308, 0.3059], ["O", 0.7183, 0.5217, 0.2368], ["La", 0.4215, 0.1874, 0.0311], ["La", 0.3622, 0.4871, 0.084], ["O", 0.9856, 0.0517, 0.815], ["La", 0.8535, 0.8588, 0.3279], ["O", 0.8525, 0.8233, 0.6839], ["O", 0.1538, 0.2219, 0.6177], ["O", 0.511, 0.0288, 0.6119], ["O", 0.9827, 0.7674, 0.196], ["O", 0.2731, 0.4891, 0.6081], ["O", 0.1986, 0.4364, 0.3547], ["O", 0.2846, 0.0309, 0.4497], ["La", 0.6447, 0.1694, 0.5969], ["O", 0.7262, 0.0073, 0.2774], ["O", 0.7343, 0.5917, 0.7176], ["O", 0.7205, 0.5437, 0.958], ["O", 0.9684, 0.5064, 0.226], ["O", 0.0254, 0.267, 0.3933], ["O", 0.2229, 0.9954, 0.7297], ["O", 0.6946, 0.2893, 0.7503], ["O", 0.1666, 0.531, 0.096], ["O", 0.3042, 0.5601, 0.8749], ["La", 0.1044, 0.4065, 0.5386], ["La", 0.5365, 0.9477, 0.8019], ["O", 0.8824, 0.1243, 0.5691], ["O", 0.4774, 0.446, 0.2487], ["O", 0.8019, 0.7005, 0.434], ["La", 0.8697, 0.8914, 0.87], ["O", 0.8118, 0.1865, 0.9441], ["La", 0.886, 0.2139, 0.7606], ["La", 0.0321, 0.728, 0.6008], ["La", 0.8444, 0.6237, 0.1058], ["La", 0.3668, 0.8386, 0.074], ["O", 0.4844, 0.9916, 0.9944], ["O", 0.4912, 0.8941, 0.2186], ["O", 0.2298, 0.7493, 0.5475], ["O", 0.7617, 0.3515, 0.4682], ["La", 0.1544, 0.1557, 0.8711], ["O", 0.4754, 0.373, 0.9519], ["O", 0.5264, 0.8014, 0.4351], ["La", 0.097, 0.3367, 0.2058], ["La", 0.6824, 0.346, 0.9475], ["O", 0.984, 0.552, 0.7074]]}, "structure_after_r2scan": {"lattice_angstrom": [[11.9, 0.009, 0.002], [0.009, 11.339, -0.259], [0.002, -0.259, 11.634]], "sites_fractional": [["La", 0.3311, 0.8161, 0.4058], ["Ti", 0.8476, 0.5771, 0.813], ["La", 0.3791, 0.3715, 0.7799], ["La", 0.0535, 0.9313, 0.1427], ["O", 0.4904, 0.2822, 0.6273], ["La", 0.1185, 0.6349, 0.2754], ["La", 0.8423, 0.5221, 0.3784], ["La", 0.6355, 0.4527, 0.6069], ["O", 0.1845, 0.9338, 0.9871], ["La", 0.373, 0.4587, 0.4021], ["O", 0.3727, 0.1674, 0.8436], ["O", 0.6527, 0.8762, 0.8998], ["La", 0.333, 0.6544, 0.6937], ["Ti", 0.2162, 0.8621, 0.8462], ["O", 0.361, 0.6272, 0.2913], ["O", 0.4965, 0.5283, 0.7304], ["O", 0.4743, 0.6682, 0.0671], ["La", 0.6262, 0.3313, 0.2681], ["O", 0.8466, 0.2556, 0.1991], ["O", 0.5668, 0.4968, 0.4184], ["La", 0.5651, 0.6637, 0.8808], ["O", 0.793, 0.0579, 0.7298], ["La", 0.1081, 0.074, 0.4498], ["O", 0.7214, 0.7707, 0.1726], ["O", 0.6264, 0.1945, 0.4216], ["Ti", 0.88, 0.9846, 0.6023], ["Ti", 0.8821, 0.1515, 0.0804], ["O", 0.9002, 0.4538, 0.9072], ["La", 0.0996, 0.5216, 0.8884], ["La", 0.551, 0.0049, 0.395], ["O", 0.0137, 0.5919, 0.4533], ["La", 0.5781, 0.6712, 0.2749], ["O", 0.2424, 0.2908, 0.0603], ["La", 0.3502, 0.1233, 0.6206], ["O", 0.1076, 0.3193, 0.8186], ["O", 0.0355, 0.1502, 0.0808], ["La", 0.642, 0.9555, 0.1017], ["La", 0.8423, 0.1764, 0.3843], ["O", 0.1453, 0.7305, 0.7843], ["La", 0.6637, 0.7879, 0.5961], ["O", 0.5039, 0.7726, 0.7114], ["O", 0.8545, 0.9898, 0.07], ["O", 0.9009, 0.7027, 0.9002], ["O", 0.0002, 0.9113, 0.5176], ["O", 0.6176, 0.2036, 0.0951], ["O", 0.2063, 0.8442, 0.2409], ["O", 0.3507, 0.7989, 0.8834], ["O", 0.7592, 0.9755, 0.5062], ["O", 0.9744, 0.0209, 0.3038], ["O", 0.7093, 0.5099, 0.2055], ["La", 0.4284, 0.2064, 0.0502], ["La", 0.3526, 0.5002, 0.0821], ["O", 0.0078, 0.0598, 0.8266], ["La", 0.8369, 0.86, 0.3261], ["O", 0.8641, 0.8389, 0.677], ["O", 0.191, 0.2183, 0.568], ["O", 0.5305, 0.0183, 0.6263], ["O", 0.9687, 0.7587, 0.2006], ["O", 0.279, 0.4727, 0.5945], ["O", 0.1877, 0.4418, 0.3415], ["O", 0.3254, 0.0219, 0.4456], ["La", 0.659, 0.1669, 0.6254], ["O", 0.7135, 0.0114, 0.2815], ["O", 0.729, 0.6147, 0.7072], ["O", 0.7151, 0.5612, 0.935], ["O", 0.9639, 0.5037, 0.217], ["O", 0.0378, 0.2577, 0.3783], ["O", 0.2639, 0.9682, 0.748], ["O", 0.7214, 0.3243, 0.7528], ["O", 0.1627, 0.552, 0.0898], ["O", 0.2927, 0.5331, 0.8713], ["La", 0.105, 0.3973, 0.526], ["La", 0.4791, 0.9547, 0.8192], ["O", 0.9344, 0.1388, 0.5708], ["O", 0.4399, 0.3605, 0.2238], ["O", 0.7531, 0.7021, 0.4257], ["La", 0.852, 0.9219, 0.866], ["O", 0.8318, 0.2045, 0.948], ["La", 0.9236, 0.2404, 0.7707], ["La", 0.032, 0.7259, 0.6083], ["La", 0.8438, 0.6198, 0.0922], ["La", 0.3564, 0.8351, 0.0969], ["O", 0.4556, 0.996, 0.0211], ["O", 0.4907, 0.8865, 0.2339], ["O", 0.2271, 0.7281, 0.5376], ["O", 0.7927, 0.364, 0.4792], ["La", 0.1685, 0.1511, 0.909], ["O", 0.4886, 0.3811, 0.9565], ["O", 0.5293, 0.8004, 0.4475], ["La", 0.0819, 0.3363, 0.1961], ["La", 0.6914, 0.3572, 0.953], ["O", 0.9703, 0.5484, 0.7126]]}, "run_times": ["r²SCAN and HSE06 on the channel's crystal in our DFT code (8 atoms): 15 s on 16 vCPUs (AMD EPYC).", "melt, quench and vibrations of the glass with PET-MAD, 6 runs (92 atoms): 1,781 to 1,910 s each on 4 vCPUs (AMD EPYC).", "r²SCAN relaxation of the glass in our DFT code, 6 runs (92 atoms): 167 to 620 s each on 16 vCPUs (AMD EPYC).", "levels of the glass in our DFT code, once with HSE06 and twice with dielectric-dependent PBE0, 6 runs (92 atoms): 241 to 458 s each on 16 vCPUs (AMD EPYC, Intel Xeon).", "melt and quench of the insulator on the channel with PET-MAD, 10 runs (207 atoms): 588 to 1,758 s each on 16 vCPUs (AMD EPYC, Intel Xeon).", "r²SCAN relaxation of the stack in our DFT code, 10 runs (207 atoms): 202 to 767 s each on 16 vCPUs (AMD EPYC, Intel Xeon)."]}